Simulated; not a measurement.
{"formula": "C12H10Cl2HgN2O4", "space_group": "P-1", "property": "Seebeck coefficient against doping and temperature", "of": {"carriers": "electrons"}, "method": {"name": "Boltzmann equation at a constant relaxation time, on r²SCAN's bands with spin–orbit coupling and without rVV10", "program": "The DFT code and BoltzTraP2 26.3.1", "known_error": "In our only tests with gaps over 1 eV in r²SCAN, on three oxides and TiCoSb, whose gaps reach 2.2 eV, it fell short of all 14 measured coefficients, typically by a third. Our checks add no k-points between the lines that a note describes, so a value can occasionally be off by several times what they show, above all where many bands cross near an edge, as in a supercell."}, "notes": ["Each mass is that of one parabolic band with as many electrons and the same conductivity or Seebeck coefficient.", "While one sign of carrier conducts, the coefficient depends on how the relaxation time changes with energy, and not on its length. The second set of values has scattering in proportion to the density of states, which in doped crystals missed measurements by more, nearly always falling short, and sometimes had the wrong sign.", "The highest power factor is sought among the dopings of 10¹⁷ to 10²¹ per cm³ that give the coefficient the carriers' own sign, and leave the Fermi level within 0.5 eV of the gap.", "Doping only moves the Fermi level in the static crystal's bands, which is crude at 10²¹ per cm³. Phonon drag and polarons are left out, and whether the crystal can be so doped or so heated isn't calculated.", "The remaining notes are on the crystal's structure and ground state.", "The gap in r²SCAN+rVV10 is typically 20 to 30% too narrow, by our tests."], "caution": "Some of these results are doubtful; see the notes after them.", "values": {"net_doping_per_cm3": [1e+18, 1e+19, 1e+20, 1e+21], "seebeck_coefficient_microvolt_per_K": {"300 K": [-655, -457, -259, -81], "600 K": [-728, -530, -332, -145], "900 K": [-765, -566, -368, -173]}, "seebeck_coefficient_with_scattering_by_density_of_states_microvolt_per_K": {"300 K": [-639, -440, -241, -47], "600 K": [-695, -496, -298, -106], "900 K": [-734, -536, -338, -145]}, "seebeck_coefficient_by_axis_microvolt_per_K": {"best conducting": {"300 K": [-654, -456, -258, -80], "600 K": [-727, -529, -332, -146], "900 K": [-765, -567, -369, -174]}, "second": {"300 K": [-657, -459, -261, -82], "600 K": [-729, -530, -333, -144], "900 K": [-764, -566, -368, -171]}, "third": {"300 K": [-624, -426, -230, null], "600 K": [-722, -524, -328, null], "900 K": [null, null, null, null]}}, "conductivity_over_relaxation_time_1e18_per_ohm_m_s": {"300 K": [0.0048, 0.048, 0.48, 4.1], "600 K": [0.004, 0.04, 0.4, 3.5], "900 K": [0.0033, 0.033, 0.33, 3.0]}, "conductivity_over_relaxation_time_by_axis_1e18_per_ohm_m_s": {"best conducting": {"300 K": [0.0081, 0.08, 0.79, 6.7], "600 K": [0.0066, 0.066, 0.65, 5.8], "900 K": [0.0055, 0.055, 0.54, 4.9]}, "second": {"300 K": [0.0063, 0.063, 0.62, 5.4], "600 K": [0.0053, 0.053, 0.52, 4.6], "900 K": [0.0044, 0.044, 0.44, 3.9]}, "third": {"300 K": [0.00017, 0.0016, 0.015, null], "600 K": [0.00012, 0.0012, 0.011, null], "900 K": [null, null, null, null]}}, "fermi_level_above_the_conduction_band_bottom_eV": {"300 K": [-0.15, -0.08, -0.02, 0.08], "600 K": [-0.33, -0.21, -0.09, 0.05], "900 K": [-0.55, -0.37, -0.19, 0.02]}, "conductivity_mass_in_electron_masses": {"300 K": [5.8, 5.8, 5.9, 7.0], "600 K": [7.0, 7.0, 7.1, 8.1], "900 K": [8.5, 8.5, 8.6, 9.5]}, "seebeck_mass_in_electron_masses": {"300 K": [3.5, 3.5, 3.4, 2.8], "600 K": [3.1, 3.1, 3.0, 2.9], "900 K": [2.7, 2.7, 2.7, 2.5]}, "highest_power_factor_over_relaxation_time_1e10_W_per_m_K2_s": {"300 K": 3.9, "600 K": 7.5, "900 K": 9.0}, "doping_at_that_power_factor_per_cm3": {"300 K": 3e+20, "600 K": 7e+20, "900 K": 9e+20}, "seebeck_coefficient_at_that_power_factor_microvolt_per_K": {"300 K": -172, "600 K": -171, "900 K": -186}, "gap_of_these_bands_eV": 2.4}, "structure": {"cell": {"a": 3.726, "b": 6.483, "c": 14.311, "alpha": 98.81, "beta": 96.02, "gamma": 96.58}, "sites": [["N", "2i", 0.063, 0.22, 0.1547], ["H", "2i", 0.0647, 0.5219, 0.4089], ["H", "2i", 0.1355, 0.5282, 0.8958], ["H", "2i", 0.1411, 0.3217, 0.7345], ["H", "2i", 0.2606, -0.0189, 0.2154], ["H", "2i", 0.388, 0.1484, 0.536], ["Hg", "1a", 0, 0, 0], ["C", "2i", 0.0641, 0.4381, 0.3373], ["C", "2i", 0.0455, 0.5891, 0.8322], ["C", "2i", 0.0484, 0.475, 0.7417], ["C", "2i", 0.1728, 0.1354, 0.2299], ["C", "2i", 0.1786, 0.2391, 0.3228], ["C", "2i", 0.3113, 0.1338, 0.4012], ["O", "2i", 0.2777, 0.2293, 0.4871], ["O", "2i", 0.4463, 0.9683, 0.386], ["Cl", "2i", 0.4667, 0.7672, 0.0681]], "relaxed_in": "r²SCAN+rVV10", "starting_structure": "a measured one from the Crystallography Open Database"}, "ground_state": {"method": "r²SCAN+rVV10", "program": "dft", "energy_above_hull_meV_per_atom": 214, "magnetic_order": "none"}, "notes_on_the_results": {"notes": ["The electrons are so heavy that they may hop rather than move in bands, which the calculation assumes.", "The bands have a gap of 2.40 eV, against a gap of 2.43 eV without spin–orbit coupling.", "The sums count the calculated bands' states within 1.2 eV of the band edges, with BoltzTraP2's limit on the Fermi function's argument (fd._FD_XMAX) set to 60. For the second set, our script finds the mean squared velocity at each energy in bins of 0.005 meV, on up to eight randomly shifted k-meshes.", "BoltzTraP2 interpolated the bands from 843 k-points that symmetry leaves distinct, and misses further points near the edges by about 1 meV. The crystal's lattice planes lie up to 14.0 Å apart, so each k-point near a band edge was put on a line of 16 across the zone, at right angles to those planes. As a check, the sums were repeated with lines of half as many, and with a Fourier series that is smoother from one line to the next, each time with other random shifts. That changes the given tables of Seebeck coefficients and conductivities by 5% or less, with a coefficient's size taken as at least 86 μV/K and at most 500. Any that it changes by over 5%, or doesn't give, is null, as is an axis's coefficient wherever its conductivity is. So is any mass or power factor that rests on one, or itself changes by over 10%, or whose best doping isn't settled.", "The values without an axis are for grains of all orientations side by side. In so low a symmetry the axes are the conductivity's principal ones, which are found anew at each doping and temperature. It can conduct under 5% as well along the third as it does at best, so the coefficient there is of little use.", "The remaining notes are on the crystal's structure and ground state.", "Its volume ends 7% smaller than in the measured structure from which it began. The calculation leaves out thermal and zero-point expansion."]}, "run_times": {"this_property": ["r²SCAN single point, 2 runs (31 atoms): 7 s (30 k-points) and 15 s (140 k-points) on 16 vCPUs (AMD EPYC).", "r²SCAN single point with band energies, 2 runs (31 atoms, 30 k-points): 8 s (bands at 14 k-points) and 18 s (bands at 149 k-points) on 16 vCPUs (AMD EPYC).", "r²SCAN+SOC single point with band energies, 2 runs (31 atoms, 30 k-points): 51 s (bands at 71 k-points) and 68 s (bands at 97 k-points) on 16 vCPUs (Intel Xeon).", "r²SCAN+SOC single point with band energies, 3 runs (31 atoms, 30 k-points, bands at 239 k-points): 61 s to 2.6 min each on 16 vCPUs (Intel Xeon), summing to 4.9 min.", "BoltzTraP2, band interpolation and Boltzmann transport, 3 runs (31 atoms, 8 bands): from 15 s (423 irreducible k-points) to 36 s (843 irreducible k-points) on 4 vCPUs (AMD EPYC), summing to 87 s.", "Together these used 2.2 vCPU-hours."]}}